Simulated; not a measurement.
{"formula": "Rb3CeHo3Se8", "space_group": "R-3m", "property": "refractive index and optical absorption", "method": {"name": "r²SCAN+rVV10 by independent particles, moved to HSE06's gap, without excitons, local fields, phonons or spin–orbit coupling", "program": "our DFT code", "known_error": "We have no test with 4f electrons held in the core, and in our tests on 54 other crystals with direct gaps over 1.2 eV, it missed the refractive index measured below the gap by 3% on average."}, "notes": ["The 4f electrons of Ho are held in the core, so every transition from or to them is missing, and the real crystal can absorb light below these onsets. r²SCAN+rVV10 misplaces the f levels of Ce, so the transitions from or to them are unreliable.", "The onsets share the error of HSE06's gap. In our three tests on gaps that end in an empty f level, HSE06 without spin–orbit coupling lay 0 to 1.1 eV above the measured optical gap.", "The remaining notes are on the crystal's structure and ground state.", "Ho is calculated as trivalent, with its 4f electrons held in the core, so their moment and levels are left out. Its PAW file is pslibrary's, regenerated with an added f projector that was set by agreement with VASP.", "r²SCAN leaves the 4f electron of trivalent Ce at the Fermi level, which can make an insulator a metal. A partly filled 4f shell has several states in r²SCAN, and a calculation can end in one that is up to 0.1 eV per atom above the lowest."], "caution": "Some of these results are doubtful; see the notes after them.", "values": {"refractive_index_at_long_wavelengths": 2.28, "electronic_permittivity": 5.18, "refractive_index_at_589_nm": 2.52, "refractive_index_at_589_nm_by_polarisation": {"across c": 2.64, "along c": 2.26}, "birefringence_at_long_wavelengths": 0.202, "birefringence_at_589_nm": 0.38, "abbe_number": null, "onset_of_direct_absorption_at_1_per_μm_eV": 2.36, "onset_above_band_gap_eV": 0.42, "onset_of_direct_absorption_at_10_per_μm_eV": 2.57, "direct_absorption_at_589_nm_per_μm": 0.16, "efficiency_of_an_ideal_solar_cell_0.5_μm_thick_by_direct_absorption_percent": 14.3}, "structure": {"cell": {"a": 8.293, "c": 23.971}, "sites": [["Rb", "9d", 0.5, 0, 0.5], ["Ce", "3a", 0, 0, 0], ["Ho", "9e", 0.5, 0, 0], ["Se", "6c", 0, 0, 0.2683], ["Se", "18h", 0.1659, 0.8341, 0.6019]], "relaxed_in": "r²SCAN+rVV10", "starting_structure": "a calculated one from the Alexandria database"}, "ground_state": {"method": "r²SCAN+rVV10", "program": "our DFT code", "energy_above_hull_meV_per_atom": 24, "magnetic_order_without_the_4f_moments_of_Ho": "none"}, "notes_on_the_results": {"notes": ["Every transition is moved up by 0.94 eV, which makes the least direct gap 2.01 eV, as in HSE06. The band gap in HSE06 is 1.95 eV, and without phonons nothing is absorbed between the two.", "The transition across r²SCAN+rVV10's least direct gap, at Γ, is forbidden or nearly so: its Kane energy 2|p|²/m is under 0.01 eV. The first transition at that point whose mean Kane energy is 1 eV or more lies 1.95 eV higher.", "Direct absorption that is under 1 per μm, but can still matter in a thick piece, begins at the least direct gap of 2.01 eV.", "Some polarisation reaches 1 per μm at 2.34 eV, and at 2.46 eV all of them do, a spread of 0.12 eV. By axis, it is first reached at 2.34 eV across c and 2.46 eV along c.", "Up to 9 eV, the mean ε₂, smoothed by 0.1 eV, has peaks of 2.6 at 2.9 eV, 7.1 at 4.6 eV and 7.7 at 7.4 eV.", "Light of 589 nm lies above the direct gap, so the index there is the real part of a complex one, which we haven't tested and which can change fast with the wavelength. The mean index rises by 0.3431 from 656 to 486 nm, for an Abbe number of 4.4, which doesn't count, since the crystal absorbs at or near those wavelengths.", "Sunlight (AM1.5G) offers 15.8 mA/cm² above the band gap of 1.95 eV, of which a film 500 nm thick on a mirror, with no reflection at its front, absorbs 9.5 by direct transitions. With only the radiative loss of a perfect absorber with that gap, a film's efficiency would be 14.3%.", "The remaining notes are on the crystal's structure and ground state.", "At its size, the gap in r²SCAN+rVV10 is typically 20 to 40% too narrow, by our tests, and can be under half the real one.", "Its Ce comes out tetravalent, with no moment, which is doubtful in a compound without N, O, F or Cl: in our tests Ce was trivalent in all 30 such compounds that had a gap and a measured structure, though most of their formulas ask for that. So the real crystal, if it exists, may have moments on Ce, and then a narrower gap or none, whatever the method's usual error."]}, "run_times": {"this_property": ["Our DFT code, HSE06 single point with band energies (15 atoms, 50 k-points, bands at 2 k-points): 5.4 min on 16 vCPUs (Intel Xeon).", "Our DFT code, r²SCAN+rVV10 single point with independent-particle optics (15 atoms, 50 k-points, 210 bands, k·p interpolation between the k-points): 2.5 min on 4 vCPUs (Intel Xeon).", "Our DFT code, r²SCAN+rVV10 single point with independent-particle optics (15 atoms, 50 k-points, 1 k-point for the optics, 52 empty bands): 1.9 min on 4 vCPUs (Intel Xeon).", "Together these used 1.7 vCPU-hours."]}}